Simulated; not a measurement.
{"formula": "EuMnO3", "space_group": "Pnma", "property": "magnetic moments under pressure", "method": {"name": "r²SCAN+U (U = 1.7 eV on Mn), from cells of slightly less and more volume with the shape and atoms relaxed, at 0 K", "program": "dft", "known_error": "In our tests of r²SCAN on three strongly magnetic metals, the net moment's fall with pressure was within 12% of the measured one in two of them, but three times too small in YFe₂, and in 29 crystals whose d ln m/d ln V was 1 or more, another meta-GGA found no magnetic order in half, and typically differed by a factor of two in the rest."}, "notes": ["The remaining notes are on the crystal's structure and ground state.", "r²SCAN can make the volume of a compound of divalent Eu 5% too small. It also binds trivalent Eu too weakly, by about 0.6 eV for each Eu atom beyond its usual error, in our test against measurement.", "r²SCAN+U can choose the wrong magnetic order, or give one to a crystal that really has none."], "caution": "The crystal's structure or ground state is in some doubt; see the notes after the results.", "values": {"log_moment_slope_with_log_volume": 0.18, "hydrostatic_bulk_modulus_GPa": 175}, "measured": ["The measured bulk modulus is 170 GPa, at room temperature, by x-ray diffraction under pressure, on a powder (Mota et al., arXiv:1402.6987, 2014).", "A bulk modulus that is fitted to volumes under pressure depends on how fast the fit lets it rise with pressure, and can be off by several per cent. At room temperature it also tends to lie below its value at 0 K.", "Measured: bulk modulus 170 GPa (orthorhombic perovskite, 300 K, synchrotron powder XRD in diamond anvil cell).", "Measured: bulk modulus 185 GPa (orthorhombic, synchrotron XRD)."], "structure": {"cell": {"a": 5.463, "b": 7.689, "c": 5.417}, "sites": [["Eu", "4c", 0.037, 0.25, 0.4944], ["Mn", "4a", 0, 0, 0], ["O", "4c", 0.4858, 0.25, 0.5696], ["O", "8d", 0.2091, 0.5359, 0.71]], "relaxed_in": "r²SCAN+U (U = 1.7 eV on Mn)", "starting_structure": "a measured one from the Crystallography Open Database"}, "ground_state": {"method": "r²SCAN+U", "program": "dft", "energy_above_hull_meV_per_atom": 0, "magnetic_order": "ferromagnetic"}, "notes_on_the_results": {"notes": ["With 2% less and more volume (steps of 0.02 in ln V), and the shape and atoms relaxed, in the same magnetic order, the pressure changes by +3.67 and −3.34 GPa, which is a bulk modulus of 175 GPa. Each 1% of volume changes a by 0.44%, b by 0.28% and c by 0.28%.", "The integral of the spin density's size, which is 2.09 μB per atom, changes by −0.35% when squeezed and by +0.37% when stretched, so d ln m/d ln V is 0.18. The net moment doesn't change.", "The remaining notes are on the crystal's structure and ground state.", "Its cell's a ends 7% shorter than in the measured structure from which it began, which is beyond the usual error.", "Its Eu has a moment of about 6 μB, which marks it as trivalent, or nearly so. The real trivalent ion has no moment in its ground state, since its orbital moment, which is left out here, cancels its spin. r²SCAN+U also puts its one empty majority-spin 4f level at or just above the Fermi level, which closes any real gap or makes it far too narrow.", "r²SCAN puts europium's filled 4f states too high, which often closes a gap, and then makes its magnetic order unreliable. In that functional the crystal's electrons nearly fill whole bands, so the real one may well be a semiconductor."]}, "run_times": {"this_property": ["r²SCAN+U relaxation in a fixed cell, 8 runs (20 atoms, 392 k-points, spin-polarised): from 42 s (2 steps) to 3.2 min (4 steps) on 16 vCPUs, summing to 17 min."]}}